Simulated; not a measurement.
{"formula": "Ba5Sr2Ca5", "space_group": "C2/m", "property": "magnetic ground state among collinear orders", "method": {"name": "r²SCAN", "program": "dft", "known_error": "On metals with no moment on V to Ni or in an f shell in our tests, it told rightly whether a magnet has a net moment or is an antiferromagnet in 4 of 7, gave moments to 7 of 18 that have no magnetic order, and made weak magnets' moments several times too large. Its competing phases and elements may have used any of our builds. Put on one zero, their energies agreed within 0.13 meV per atom in nine of ten, but about one magnetic run in fifty ended in another state."}, "notes": ["The moments are spins alone, and a site's is that within a sphere whose radius is about 0.4 of its atom's shortest bond.", "A label such as Ba1 counts that element's sites, in the structure's order."], "caution": "Some of these results are doubtful; see the notes after them.", "values": {"magnetic_order": "antiferromagnetic", "kind_of_order_is_decided_in_this_method": false, "net_moment_μB_per_formula_unit": 0.0}, "structure": {"cell": {"a": 14.576, "b": 6.674, "c": 14.161, "beta": 109.93}, "sites": [["Ba", "2a", 0, 0, 0], ["Ba", "4i", 0.0904, 0, 0.7536], ["Ba", "4i", 0.1691, 0, 0.4977], ["Sr", "4i", 0.4158, 0, 0.7603], ["Ca", "2d", 0, 0.5, 0.5], ["Ca", "4i", 0.2556, 0, 0.2509], ["Ca", "4i", 0.3263, 0, 0.0065]], "relaxed_in": "r²SCAN", "starting_structure": "a calculated one from the Alexandria database"}, "ground_state": {"method": "r²SCAN", "program": "dft", "energy_above_hull_meV_per_atom": 36}, "notes_on_the_results": {"notes": ["By their coarse meshes of k-points, the list's energies can be several meV off.", "The magnetic order is undecided, since the lowest states are too close to rank with confidence. One of them has a net moment of 0.5 μB per formula unit, and the values are for another. Spins are parallel out to 4.16 Å, and opposed in all of the Ba2–Ba3 pairs at 4.22 Å and in all of the Ba3–Ba3 pairs at 4.95 Å. Only some starts reach its moments, and DFT often gives such a metal moments that the real one lacks, so this one's may not be real.", "This is the lowest state found from ten collinear starts. The list's distances and energies, per Ba, are from rougher runs with fewer k-points, on the structure to which parallel spins first relaxed. With the two compared states relaxed and with the full k-points, this state lies 17.9 meV per Ba below the state without moments."]}}